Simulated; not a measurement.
{"formula": "LiAgF6", "space_group": "R-3", "property": "effective masses", "method": {"name": "r²SCAN without spin–orbit coupling or phonons, as the bare bands' conductivity masses, averaged over each edge's carriers at 300 K", "program": "The DFT code and BoltzTraP2 26.3.1"}, "notes": ["A carrier's mass is the harmonic mean over directions.", "The distance to the next band is the least at one k-point, among the states within 0.1 eV of the edge.", "Coordinates of k are in the reciprocal axes of the conventional cell.", "The remaining notes are on the crystal's structure and ground state.", "In our tests on oxides and fluorides of Cu or Ag that is beyond divalent, the gap in r²SCAN was typically 45 to 65% narrower than HSE06's, which may itself be too wide."], "caution": "Some of these results are doubtful; see the notes after them.", "structure": {"cell": {"a": 4.937, "c": 13.52}, "sites": [["Li", "3a", 0, 0, 0], ["Ag", "3b", 0, 0, 0.5], ["F", "18f", 0.0121, 0.318, 0.5814]], "relaxed_in": "r²SCAN", "starting_structure": "a calculated one from the Alexandria database"}, "values": {"electron_mass_mₑ": 8.8, "electron_masses_by_direction_mₑ": {"in the ab plane": 12, "along c": 6.0}, "electron_density_of_states_mass_mₑ": 25, "effective_density_of_conduction_states_at_300_K_per_cm3": 3.1e+21, "conduction_bottom_at": "near k = (0.39, −0.15, 0.88)", "distance_to_the_next_conduction_band_eV": 0.0, "hole_mass_mₑ": 4.7, "hole_masses_by_direction_mₑ": {"in the ab plane": 5.3, "along c": 3.9}, "hole_density_of_states_mass_mₑ": 13, "effective_density_of_valence_states_at_300_K_per_cm3": 1.2e+21, "valence_top_at": "zone-boundary point k = (0, 0.5, 1)", "distance_to_the_next_valence_band_eV": 0.08}, "ground_state": {"method": "r²SCAN", "program": "dft", "energy_above_hull_meV_per_atom": 0, "magnetic_order": "none"}, "notes_on_the_results": {"notes": ["HSE06 puts the conduction bottom at zone-boundary point k = (0.5, 0, 0.5), so the electrons' masses may differ from these.", "The gap of these bands, 1.80 eV, is well under HSE06's with spin–orbit coupling, 3.41, so their edges may be other states than the real ones, or have other shapes."], "on_the_method": {"known_error": "We have no test on bands as narrow as its electrons' and holes', whose masses depend strongly on the functional, and whose real carriers often hop as small polarons."}}, "run_times": {"this_property": ["r²SCAN single point with band energies, 4 runs (8 atoms, 100 k-points): from 6 s (bands at 1 k-point) to 18 s (bands at 294 k-points) on 4 vCPUs (Intel Xeon), summing to 43 s.", "r²SCAN single point with band energies, 2 runs (8 atoms, 100 k-points, bands at 320 k-points): 9 to 10 s each on 16 vCPUs (Intel Xeon).", "BoltzTraP2, band interpolation and Boltzmann transport (8 atoms, 5 bands, 497 irreducible k-points): 11 s on 4 vCPUs (Intel Xeon).", "Together these used 8.7 vCPU-minutes."]}}